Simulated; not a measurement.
{"formula": "SrCaNi2As2", "space_group": "P-3m1", "property": "Bader charges", "method": {"name": "r²SCAN, with Bader's analysis of the density", "program": "our DFT code", "known_error": "In our tests on over 100 crystals, our DFT code's and VASP's mean charges of an element differed by 0.01 e in the median, and by about 0.3 e at most, in perchlorates, where our DFT code's match a calculation with all the electrons."}, "notes": ["A Bader charge is not an oxidation state: in a salt it's usually smaller, and in an alloy it also counts how the atoms share the space.", "Our own script averages the atoms' charges, and gives any maximum of the density on a bond between two like atoms of a non-metal or metalloid to those atoms.", "Electrons between the atoms, as in an electride, count as an atom's unless the density has a maximum there."], "caution": "The crystal's structure or ground state is in some doubt; see the notes after the results.", "values": {"mean_charges_e": {"Sr": 1.39, "Ca": 1.43, "Ni": -0.32, "As": -1.09}, "mean_basin_volumes_Å3": {"Sr": 18.8, "Ca": 13.7, "Ni": 18.0, "As": 26.9}}, "structure": {"cell": {"a": 4.022, "c": 8.73}, "sites": [["Sr", "1a", 0, 0, 0], ["Ca", "1b", 0, 0, 0.5], ["Ni", "2d", "1/3", "2/3", 0.261], ["As", "2d", "1/3", "2/3", 0.7388]], "relaxed_in": "r²SCAN", "starting_structure": "a calculated one from the Alexandria database"}, "ground_state": {"method": "r²SCAN", "program": "our DFT code", "energy_above_hull_meV_per_atom": 11, "magnetic_order": "ferromagnetic", "kind_of_order_is_decided_in_this_method": false}, "notes_on_the_results": {"notes": ["The remaining notes are on the crystal's structure and ground state.", "The magnetic order is undecided, since the lowest states are too close to rank with confidence. DFT often gives a metal weak moments that the real one lacks, so this one's may not be real."]}, "run_times": {"this_property": ["Our DFT code, r²SCAN single point with Bader charges (6 atoms, 882 k-points, spin-polarised): 73 s on 4 vCPUs (AMD EPYC)."]}}